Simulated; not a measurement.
{"formula": "ZrTiMn4", "space_group": "C2/m", "property": "relaxed structure and formation energy", "method": {"name": "r²SCAN", "program": "dft", "known_error": "On magnetic metals in our tests, it missed measured formation enthalpies by 0.08 eV per atom and volumes by 2% on average. Its competing phases and elements may have used any of our builds. Put on one zero, their energies agreed within 0.13 meV per atom in nine of ten, but about one magnetic run in fifty ended in another state."}, "notes": ["A learned potential took the relaxation's first steps, and DFT finished it. No distortion of lower symmetry was looked for, except any that an order of spins or orbitals brings, so the crystal may be unstable against one.", "In our tests the cohesive energies of 22 transition metals missed by 0.4 eV per atom on average, and a compound carries its elements' errors in proportion.", "The states at the Fermi level are averaged over about 0.1 eV.", "A label such as Mn1 counts that element's sites, in the structure's order.", "A non-collinear magnetic order, of which none was calculated, may be lower.", "r²SCAN can give a metal moments that are too large, or that the real one lacks, and can choose the wrong order.", "r²SCAN's large moments on Mn made several metals' volumes over 5% too large in our tests."], "caution": "Some of these results are doubtful; see the notes after them.", "values": {"formation_energy_eV_per_atom": -0.143, "energy_above_hull_meV_per_atom": 9, "cohesive_energy_eV_per_atom": 4.02, "band_gap_eV": 0.0, "states_at_fermi_level_per_eV_per_atom": 0.52, "unenhanced_sommerfeld_coefficient_mJ_per_K2_per_mol_of_atoms": 1.23, "density_g_per_cm3": 6.43, "volume_Å3_per_atom": 15.44, "magnetic_order": "antiferromagnetic", "kind_of_order_is_decided_in_this_method": true, "net_moment_μB_per_formula_unit": 0.0, "dimensions_of_bonding": 3, "is_polar": false, "nearest_neighbours_Å": {"Mn–Mn": 2.45, "Ti–Mn": 2.85, "Zr–Mn": 2.92}, "neighbours": {"Zr": "12 Mn at 2.92 to 3.10 Å, 1 Ti at 2.94 Å and 3 Zr (1 at 3.04 and 2 at 3.29 Å)", "Ti": "12 Mn at 2.85 to 3.07 Å, 3 Ti (1 at 2.90 and 2 at 3.25 Å) and 1 Zr at 2.94 Å", "Mn1": "6 Mn (2 at 2.59 and 4 at 2.60 Å) and 6 Zr (4 at 3.01 and 2 at 3.05 Å) [icosahedron]", "Mn2": "6 Mn (2 at 2.48 and 4 at 2.49 Å) and 6 Ti (4 at 2.97 and 2 at 3.07 Å) [icosahedron]", "Mn3": "6 Mn at 2.45 to 2.64 Å, 3 Ti (1 at 2.91 and 2 at 2.98 Å) and 3 Zr (2 at 2.99 and 1 at 3.10 Å) [icosahedron]", "Mn4": "6 Mn at 2.45 to 2.64 Å, 3 Ti (1 at 2.85, 1 at 2.88 and 1 at 2.98 Å) and 3 Zr (1 at 2.92, 1 at 2.98 and 1 at 3.08 Å) [icosahedron]"}, "lowest_mixture_of_other_formulas": [{"formula": "TiMn2", "space_group": "P6_3/mmc", "share_of_atoms": 0.5, "formation_energy_eV_per_atom": -0.134, "structure_is_from": "the Materials Project"}, {"formula": "ZrMn2", "space_group": "P6_3/mmc", "share_of_atoms": 0.5, "formation_energy_eV_per_atom": -0.171, "structure_is_from": "the Materials Project"}], "energy_above_that_mixture_meV_per_atom": 9}, "structure": {"cell": {"a": 8.752, "b": 5.193, "c": 8.153, "beta": 90.05}, "sites": [["Zr", "4i", 0.3415, 0, 0.076], ["Ti", "4i", 0.3452, 0, 0.437], ["Mn", "2a", 0, 0, 0], ["Mn", "2c", 0, 0, 0.5], ["Mn", "4i", 0.1728, 0, 0.7419], ["Mn", "8j", 0.0884, 0.2535, 0.2586]], "relaxed_in": "r²SCAN", "before_relaxation": {"source": "a calculated one from the Materials Project", "space_group": "P-3m1", "cell": {"a": 4.842, "c": 8.043}, "sites": [["Zr", "2d", "1/3", "2/3", 0.0692], ["Ti", "2d", "1/3", "2/3", 0.4411], ["Mn", "1a", 0, 0, 0], ["Mn", "1b", 0, 0, 0.5], ["Mn", "6i", 0.1712, 0.8288, 0.7407]]}}, "notes_on_the_results": {"notes": ["The hull is built from a list of measured and predicted phases of these elements, in the same method. Most of those were relaxed by a learned potential and then loosely by DFT, which in a few left the potential's cell as it was. Where a further search of such a phase's structure and magnetic order ended lower and lowers the hull, that result counts.", "The crystal's relaxation began in space group P-3m1 with 12 atoms in the primitive cell, and didn't keep that symmetry.", "The formation energy is relative to ω-Zr (lower in r²SCAN than its usual form), ω-Ti (lower in r²SCAN than its usual form) and antiferromagnetic δ-Mn (lower in r²SCAN than its usual form).", "No other structure of this formula was found to lie lower.", "Against the structure on which the magnetic orders were first compared, the lowest one's relaxation strains the crystal by up to 2.7% and shifts atoms by up to 0.13 Å."]}, "run_times": {"relaxation_and_ground_state": ["The learned potential PET-OMat, first guess at the structure, which DFT may not use (12 atoms): 7 s on 4 vCPUs (AMD EPYC).", "r²SCAN single point, 2 runs (12 atoms, spin-polarised): 29 s (75 k-points) and 85 s (288 k-points, light settings) on 4 vCPUs (Intel Xeon).", "r²SCAN single point (24 atoms, 144 k-points, spin-polarised, light settings): 8.0 min on 16 vCPUs (AMD EPYC).", "r²SCAN relaxation, with its SCF unconverged (12 atoms, 288 k-points, spin-polarised, 3 steps): 28 s on one H100 GPU.", "r²SCAN relaxation (12 atoms, 288 k-points, spin-polarised, 14 steps): 31 min on 16 vCPUs (AMD EPYC).", "r²SCAN relaxation (12 atoms, 243 k-points, spin-polarised, 3 steps): 27 s on 4 vCPUs (AMD EPYC 9R45).", "r²SCAN relaxation, 4 runs (spin-polarised): from 5 s (24 atoms, 108 k-points, 6 steps) to 7 s (12 atoms, 243 k-points, 8 steps) on one H100 GPU, summing to 24 s.", "r²SCAN relaxation (12 atoms, 243 k-points, spin-polarised, 8 steps): 41 s on 16 vCPUs (AMD EPYC).", "r²SCAN single point, 19 runs (spin-polarised): from 10 s to 3.7 min (both of those: 12 atoms, 288 k-points, light settings) on 4 vCPUs, summing to 18 min.", "r²SCAN single point, 4 runs (spin-polarised): from 3 s (24 atoms, 144 k-points, light settings) to 5 s (24 atoms, 240 k-points) on one H100 GPU, summing to 16 s.", "r²SCAN single point, 8 runs (spin-polarised, light settings): from 13 s to 44 s (both of those: 12 atoms, 288 k-points) on 16 vCPUs, summing to 3.3 min.", "r²SCAN single point with band energies (24 atoms, 240 k-points, bands at 191 k-points, spin-polarised): 1.8 min on 16 vCPUs (AMD EPYC).", "Together these used 13 vCPU-hours and 68 s of an H100."]}}